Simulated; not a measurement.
{"formula": "GeO", "space_group": "Pca2_1", "property": "point defect", "of": {"defect": "interstitial H"}, "method": {"name": "r²SCAN+rVV10 supercell at one k-point, searched from several starting structures in PBEsol, corrected for its size, and set against HSE06's band edges", "program": "VASP 6.6.1, with our DFT code for the band edges and the permittivity, and pydefect 0.10.1 for the correction", "known_error": "Hydrogen's levels were 0.07 eV from measured ones on average in eight semiconductors; formation energies were 0.5 eV off for Schottky and Frenkel pairs, nearly all in halides, and a like calculation of neutral oxygen vacancies was 0.8 eV off."}, "notes": ["Charges from +1 to −1 were calculated, in a supercell of 64 atoms whose images lie 10.5 Å apart. There, at one mean-value k-point, away from Γ, VASP relaxed twelve defect structures with PBEsol, and then, with r²SCAN+rVV10, the best at each charge that the defect held. A relaxation stops, often at its first step in the second functional, once it is predicted to gain under 4 meV more in the first or 8 meV in the second, and that gain is counted. One that runs out of steps may have up to 50 meV left. The size correction (after Kumagai and Oba) uses a static permittivity of 8.1 to 11.7 by axis.", "H₂ is taken as no richer than at 1000 K and 1 bar, and all else is at 0 K. Steam and hydrogen's other gaseous compounds are counted only as solids at 0 K, so in a crystal that hydrogen reduces easily the true formation energy is higher.", "The remaining notes are on the crystal's structure and ground state.", "The gap in r²SCAN+rVV10 is typically 20 to 30% too narrow, by our tests."], "caution": "Some of these results are doubtful; see the notes after them.", "values": {"host_band_gap_eV": 2.71, "stable_charges": [1, -1], "further_charges_may_be_stable": true, "transition_levels": [{"charges": "+1/-1", "above_valence_band_eV": 1.16, "below_conduction_band_eV": 1.55}], "formation_energy_with_fermi_level_at_valence_band_top_eV": {"+1": 0.71, "-1": 3.03}, "formation_energy_with_fermi_level_in_mid_gap_eV": 1.67, "growth_for_these_energies": {"favours_the_defect": "most", "chemical_potentials_from_elements_at_0_K_eV": {"H": -0.71}, "in_equilibrium_with": ["H₂ gas at 1000 K and 1 bar"]}}, "structure": {"cell": {"a": 5.054, "b": 5.268, "c": 4.739}, "sites": [["Ge", "4a", 0.0372, 0.22, 0], ["O", "4a", 0.1232, 0.0951, 0.369]], "relaxed_in": "r²SCAN+rVV10", "starting_structure": "a guess, made by putting other elements into another crystal's structure, and relaxing or resizing it with learned potentials"}, "ground_state": {"method": "r²SCAN+rVV10", "program": "our DFT code", "energy_above_hull_meV_per_atom": 170, "magnetic_order": "none"}, "notes_on_the_results": {"notes": ["Aligned by the mean electrostatic potential, HSE06's valence-band top lies 0.26 eV below r²SCAN+rVV10's, and its conduction-band bottom 0.29 eV above r²SCAN+rVV10's, whose gap is 2.16 eV with the supercell's settings. Unless it is said below, a deep level stays put while those edges move, so its depth changes by that edge's shift.", "The level (+1/−1) takes more than one electron at once, but there the charge 0 lies 0.05 eV higher with its hole self-trapped (and its self-interaction taken out), so near that a negative U isn't shown.", "At a charge of +1, it has 1 O at 1.00 Å. At a charge of −1, it has 1 Ge at 1.65 Å.", "The following capture's numbers are only for information, and aren't settled, since one of its two states is never stable. At a charge of 0 the defect can capture an electron from the conduction-band bottom, which frees 1.61 eV. The atoms then move, by 5.1 amu^½ Å in mass-weighted distance, and give 0.80 eV to phonons, so the emission peaks at 0.80 eV. Of that relaxation, 0.18 eV is the correction for the cell's size, mostly for the ions' polarisation beyond it. The motion and its forces are only those within the cell. By the forces that set off that motion, the phonons' mean energy is 69 meV, and so the Huang–Rhys factor is 12. That makes the band 0.56 eV wide at half its height in the cold, and 0.59 eV at 300 K. The two states' parabolas cross 0.20 eV up, which is the classical barrier to capture without light. Any error in HSE06's gap passes into these energies. This capture is at the level (0/−1), 1.11 eV above the valence-band top and 1.61 eV below the conduction-band bottom. That isn't among the levels above, since the state at a charge of 0 misses being stable by 0.05 eV where it comes nearest. In that state the hole traps itself. 36% of its orbital is on one Ge, with 13% on one H and 12% on one O nearby. The Ge's 3 bonds to O, of 1.94 to 2.00 Å, change by between −0.07 and +0.08 Å. A bond forms between one Ge and one O, which close from 2.62 to 1.97 Å. A bond breaks between one Ge and one H, which part from 1.65 to 2.48 Å.", "With the Fermi level at the valence-band top, the formation energy is 1.93 eV at a charge of 0. By these runs that charge is never stable.", "Only the nearest neighbours are listed, so longer bonds may be left out. HSE06 often makes so wide a gap too narrow, by a few tenths of an eV or, in the widest, by over 2 eV, so levels may lie further from one edge or both than is given, and one just inside the true gap may be missed. The edges' error also passes into the formation energies of charged states, and of those with a shallow or localised carrier."]}, "run_times": {"this_property": ["Our DFT code, r²SCAN single point, 2 runs (8 atoms): 8 s (96 k-points) and 16 s (300 k-points) on 4 vCPUs (AMD EPYC).", "Our DFT code, r²SCAN single point with band energies, 2 runs (8 atoms, 96 k-points): 10 s (bands at 21 k-points) and 19 s (bands at 114 k-points) on 4 vCPUs (AMD EPYC).", "Our DFT code, HSE06 single point with band energies (8 atoms, 5×5×5 k-mesh, bands at 2 k-points): 34 s on 16 vCPUs (AMD EPYC).", "Our DFT code, r²SCAN single point with band energies (8 atoms, 192 k-points, bands at 4 k-points): 9 s on 4 vCPUs (AMD EPYC).", "Our DFT code, r²SCAN DFPT Γ-point phonons, permittivity and Born charges with their ground state (8 atoms, 108 k-points, further k-points of its own for the field's response): 20 s on 16 vCPUs (AMD EPYC).", "pydefect, finite-size charge corrections, 17 runs: 2 to 3 s each on 4 vCPUs (AMD EPYC), summing to 39 s.", "Its runs, timed or not, include those on the perfect crystal, and any on an element, but not those behind its hull of competing phases."]}}